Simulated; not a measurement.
{"formula": "Ge3Si2O(PO4)6", "space_group": "P-31c", "property": "vacancy", "of": {"defect": "O vacancy", "site": ["O", "12i", 0.1373, 0.4717, 0.311], "charge": 0}, "method": {"name": "r²SCAN supercell, relaxed in a fixed cell", "program": "dft", "known_error": "In 25 pure metals the vacancy's energy was 0.3 eV from the measured one on average and up to 1.1 eV off, and O's in twelve oxides 0.8 eV and up to 1.9; no alloy or metallic compound was checked, and of magnetic compounds only two oxides, whose O vacancies were 0.3 and 0.9 eV too high."}, "notes": ["It is in a supercell of 216 atoms that repeats every 13.8 Å.", "In the compound the chemical potential of O is at most its element's, and wherever it is lower, the vacancy costs less by as much.", "Only the neutral defect was calculated, though in a crystal with a gap a charged one may cost less.", "An element's sites are numbered in the order in which the structure lists them.", "The remaining notes are on the crystal's structure and ground state.", "The gap in r²SCAN is typically 20 to 30% too narrow, by our tests."], "structure": {"cell": {"a": 7.98, "c": 16.496}, "sites": [["Ge", "2c", "1/3", "2/3", 0.25], ["Ge", "4f", "1/3", "2/3", 0.5241], ["Si", "4e", 0, 0, 0.1531], ["P", "12i", 0.0475, 0.3855, 0.3922], ["O", "2a", 0, 0, 0.25], ["O", "12i", 0.0463, 0.207, 0.8828], ["O", "12i", 0.1155, 0.5405, 0.9105], ["O", "12i", 0.1373, 0.4717, 0.311], ["O", "12i", 0.1988, 0.4445, 0.4592]], "relaxed_in": "r²SCAN", "starting_structure": "a measured one from the Crystallography Open Database"}, "values": {"formation_energy_with_its_atom_put_in_its_element_eV": 4.39, "the_same_with_no_atom_moved_eV": 5.16, "element_as": "O₂ molecules", "change_of_net_moment_muB": 0.0}, "ground_state": {"method": "r²SCAN", "program": "dft", "energy_above_hull_meV_per_atom": 0, "magnetic_order": "none"}, "notes_on_the_results": {"notes": ["Of the sites that DFT relaxed, the cheapest is O4.", "Relaxing moves the nearest atom, P, by 0.38 Å inwards. The distances that shorten by 0.4 Å or more, to under 3.6 Å, are 1 Ge–P from 3.26 to 2.62 Å, 1 Ge–O from 4.25 to 3.50 Å, 2 O–P from 3.91 to 3.35 Å and 1 O–O from 4.25 to 3.40 Å.", "The crystal's gap in r²SCAN is 5.36 eV, and the vacancy leaves 2.0 empty states in it, about 4.9 eV above the valence band. Its filled levels lie up to about 0.3 eV above the valence band, so any electrons that it frees lie there or lower.", "A learned potential (PET-OMat) gave DFT its first guesses, and found no other low minimum by pushing the atoms around this vacancy. From the undistorted crystal, DFT reached the same energy. Also relaxed: O5, 0.04 eV higher (its largest move is O's 0.50 Å, its shortest new contact is Ge–P at 2.56 Å and its highest filled level lies about 0.5 eV above the valence band); O3, 0.11 eV higher (its largest move is O's 0.45 Å and its shortest new contact is Ge–P at 2.62 Å); O2, 0.54 eV higher (its largest move is O's 0.47 Å and its shortest new contact is P–Si at 2.37 Å). A further site was relaxed only with that potential, which puts O1 higher, though it can misrank them."]}, "run_times": {"this_property": ["Choice of a supercell: 1 s on 16 vCPUs (AMD EPYC).", "The learned potential PET-OMat, relaxations of a supercell with a vacancy (215 atoms, 5 defect positions): 9.3 min on 16 vCPUs (Intel Xeon).", "r²SCAN relaxation in a fixed cell, 10 runs (9 k-points): from 3.0 min (215 atoms, 6 steps) to 7.3 min (215 atoms, 9 steps) on 16 vCPUs, summing to 47 min.", "r²SCAN single point, 26 runs: from 37 s (72 atoms, 27 k-points) to 6.9 min (215 atoms, 9 k-points, spin-polarised) on 16 vCPUs (Intel Xeon), summing to 1.8 h.", "Together these used 44 vCPU-hours.", "Its runs, timed or not, include those on the perfect crystal, but not any shared ones behind its element's energy."]}}